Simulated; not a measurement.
{"formula": "MgCdS2", "space_group": "Cm", "property": "band gap", "method": {"name": "HSE06, without phonons or spin–orbit coupling, but for the values that name the coupling", "program": "dft", "known_error": "In our tests on 150 semiconductors to which it gave 1 to 4 eV, HSE06 missed the measured gap by 0.3 eV on average, and was up to about 1 eV too narrow in ionic ones."}, "structure": {"cell": {"a": 13.527, "b": 4.083, "c": 7.053, "beta": 100.11}, "sites": [["Mg", "2a", 0, 0, 0], ["Mg", "2a", 0.2528, 0, 0.754], ["Cd", "2a", 0.5027, 0, 0.5044], ["Cd", "2a", 0.7496, 0, 0.2451], ["S", "2a", 0.0692, 0, 0.7013], ["S", "2a", 0.3116, 0, 0.4454], ["S", "2a", 0.5583, 0, 0.178], ["S", "2a", 0.816, 0, 0.9287]], "relaxed_in": "r²SCAN", "starting_structure": "a calculated one from the Alexandria database"}, "values": {"band_gap_eV": 3.12, "gap_type": "direct", "valence_top_at": "Γ", "conduction_bottom_at": "Γ", "least_direct_gap_eV": 3.12, "band_gap_with_spin_orbit_eV": 3.12}, "ground_state": {"method": "r²SCAN", "program": "dft", "energy_above_hull_meV_per_atom": 17, "band_gap_eV": 2.6, "magnetic_order": "none"}, "notes_on_the_results": {"notes": ["Spin–orbit coupling doesn't change the gap in r²SCAN on this structure, and so is taken not to change HSE06's."]}, "run_times": {"this_property": ["HSE06 single point with band energies (8 atoms, 64 k-points, bands at 2 k-points): 23 s on 16 vCPUs (AMD EPYC).", "r²SCAN+SOC single point with band energies (8 atoms, 60 k-points, with a search for the band edges over many further k-points): 14 s on 16 vCPUs (AMD EPYC).", "Together these used 9.9 vCPU-minutes.", "Of these, the runs added for a study of the band edges with spin–orbit coupling (methods run: r²SCAN+SOC) used 3.7 vCPU-minutes.", "A calculation may also rest on runs that weren't added for it."]}}